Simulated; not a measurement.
{"formula": "YCoAg", "space_group": "Cmcm", "property": "magnetic moments under pressure", "method": {"name": "r²SCAN, from cells of slightly less and more volume with the shape and atoms relaxed, at 0 K", "program": "dft", "known_error": "In our tests of r²SCAN on three strongly magnetic metals, the net moment's fall with pressure was within 12% of the measured one in two of them, but three times too small in YFe₂, and in 29 crystals whose d ln m/d ln V was 1 or more, another meta-GGA found no magnetic order in half, and typically differed by a factor of two in the rest."}, "notes": ["The remaining notes are on the crystal's structure and ground state.", "r²SCAN puts the magnetic metals Cr, Fe and Co too low in energy beside many of their compounds, so one that has been made can seem unstable, most of all where that element is among its competing phases.", "r²SCAN can give a metal moments that are too large, or that the real one lacks, and can choose the wrong order."], "structure": {"cell": {"a": 3.839, "b": 16.215, "c": 3.788}, "sites": [["Y", "4c", 0, 0.102, 0.25], ["Co", "4c", 0, 0.4661, 0.25], ["Ag", "4c", 0, 0.2932, 0.25]], "relaxed_in": "r²SCAN", "starting_structure": "a calculated one from the Alexandria database"}, "values": {"log_moment_slope_with_log_volume": 1.38, "hydrostatic_bulk_modulus_GPa": 72.4}, "ground_state": {"method": "r²SCAN", "program": "dft", "energy_above_hull_meV_per_atom": 76, "magnetic_order": "antiferromagnetic"}, "notes_on_the_results": {"notes": ["With 2% less and more volume (steps of 0.02 in ln V), and the shape and atoms relaxed, in the same magnetic order, the pressure changes by +1.48 and −1.42 GPa, which is a bulk modulus of 72.4 GPa. Each 1% of volume changes a by 0.53%, b by 0.19% and c by 0.27%.", "The integral of the spin density's size, which is 0.67 μB per atom, changes by −2.97% when squeezed and by +2.56% when stretched, so d ln m/d ln V is 1.38."]}, "run_times": {"this_property": ["r²SCAN relaxation in a fixed cell, 9 runs (12 atoms, 378 k-points, spin-polarised): from 30 s (1 step) to 58 s (4 steps) on 16 vCPUs (AMD EPYC), summing to 6.3 min."]}}